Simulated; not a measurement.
{"formula": "MgCo2Ga3", "space_group": "Cmcm", "property": "magnetocrystalline anisotropy and orbital moments", "method": {"name": "r²SCAN with spin–orbit coupling, in the projected form, by second variation, summed by tetrahedra, without the spins' canting", "program": "dft", "known_error": "On 20 ferromagnetic metals in our tests, given their measured structures and orders, it had the measured easy direction for 16 and the anisotropy constant within a factor of two for 10, but another order can reverse its sign. r²SCAN has no unique form for spins that can tilt. On 60 random magnets with small cells, in the DFT code but with smearing, older PAW data and coarser k-meshes, the spin–orbit part in its multicollinear form, which we trust less, differed from the projected form's by a median of 21%, and had the other sign for 6."}, "notes": ["The anisotropy is for 0 K, and includes the dipolar energy. We haven't tested the orbital moments against measurements.", "The remaining notes are on the crystal's structure and ground state.", "r²SCAN puts the magnetic metals Cr, Fe and Co too low in energy beside many of their compounds, so one that has been made can seem unstable, most of all where that element is among its competing phases.", "r²SCAN can give a metal moments that are too large, or that the real one lacks, and can choose the wrong order."], "structure": {"cell": {"a": 8.635, "b": 8.044, "c": 5.291}, "sites": [["Mg", "4c", 0, 0.0549, 0.25], ["Co", "8e", 0.2668, 0, 0], ["Ga", "4c", 0, 0.4907, 0.25], ["Ga", "8g", 0.2218, 0.7561, 0.25]], "relaxed_in": "r²SCAN", "starting_structure": "a guess, made by putting other elements into another crystal's structure, and relaxing or resizing it with learned potentials"}, "values": {"anisotropy_constant_MJ_per_m3": 0.088, "anisotropy_energy_meV_per_magnetic_atom": 0.025, "easy_axis": "a", "hard_axis": "c", "direction_is_clear_of_the_k_point_error": true, "orbital_moments_μB": {"spins along a": {"Co": 0.051}, "spins along b": {"Co": 0.047}}}, "ground_state": {"method": "r²SCAN", "program": "dft", "energy_above_hull_meV_per_atom": 42, "magnetic_order": "antiferromagnetic"}, "notes_on_the_results": {"notes": ["In the calculated order, spins are opposed in all of the Co–Co pairs at 2.65 Å. The real crystal's pattern can be another.", "Spin–orbit coupling is added to the collinear state by second variation. In r²SCAN the spin moments within atomic spheres are Co ±0.98 μB.", "The easiest direction is a. Spins along b cost 0.0251 meV per magnetic atom more, and along c, the hardest, 0.0624. The barrier between the first two is K = 0.088 MJ/m³, to within about 0.042 from the k-points and how they are summed.", "In meV per magnetic atom, the energy along b less that along a is made of +0.0221 from spin–orbit coupling in second variation with smearing, +0.0028 from removing the smearing and +0.0002 from the dipolar fields between the atoms (without a sample's shape). Half the change in each element's spin–orbit energy is Mg −0.0009, Co +0.0045, Ga +0.0188. That splits what two elements cause together equally between them, and would add up to the first part if second order were exact.", "Orbital moments are means over a site's atoms, projected on orthogonalised (Löwdin) atomic orbitals, in second variation, and positive where parallel to the atom's spin.", "The dipolar part is summed over the spin density of the run without spin–orbit coupling. It leaves out each atom's field on itself, taking an atom to be all the points that lie nearest to it. With touching spheres as the atoms, it would be +0.0001 meV per magnetic atom, in place of +0.0002.", "In its projected form, r²SCAN sees the spin density only along the direction that is being tested, so a tilt of the spins away from that direction has no exchange field. Symmetry lets the spins cant when they lie along some of these directions. The projected form leaves out the energy of that canting, which can exceed the whole anisotropy, and reverse its sign.", "The finest k-mesh has 2,000 points. The directions' energies are summed on it by tetrahedra, which have no smearing but converge more slowly with the k-mesh. The density, the spin and orbital moments and the elements' shares have a Gaussian smearing of 0.1 eV. The PAW data and the cutoff, of 561 eV, are the defaults of the DFT code."]}, "run_times": {"this_property": ["r²SCAN single point (12 atoms, 250 k-points, spin-polarised): 37 s on 8 vCPUs (Intel Xeon).", "NumPy and SciPy, dipolar sum over the spin density: 5 s on 8 vCPUs (Intel Xeon).", "r²SCAN single point with force-theorem magnetic anisotropy, continued from the converged state (12 atoms, 250 k-points, 2,000-point k-mesh for the non-self-consistent bands, spin-polarised): 6.0 min on 8 vCPUs (Intel Xeon).", "Together these used 54 vCPU-minutes."]}}